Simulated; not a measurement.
{"formula": "YRuGa", "space_group": "Pnma", "property": "plasma frequency and Fermi velocity", "method": {"name": "r²SCAN", "program": "The DFT code and BoltzTraP2 26.3.1", "known_error": "In our tests on 28 metals, its plasma frequencies missed the measured ones by 13% in the median and were mostly too high, most of all in the magnets Fe and FeSn, at 1.7 and 2.6 times the measured."}, "notes": ["BoltzTraP2 interpolated the bands from 2715 irreducible k-points. The sums over the Fermi surface are at 300 K, without spin–orbit coupling. The plasma frequency is Drude's, unscreened. All electrons are taken to have one mean free path λ, which isn't calculated. Correlations that make electrons heavier are left out."], "structure": {"cell": {"a": 7.171, "b": 4.477, "c": 7.084}, "sites": [["Y", "4c", 0.0191, 0.25, 0.1962], ["Ru", "4c", 0.3403, 0.25, 0.9358], ["Ga", "4c", 0.1955, 0.25, 0.6041]], "relaxed_in": "r²SCAN", "starting_structure": "a calculated one from the Open Quantum Materials Database"}, "values": {"plasma_frequency_eV": 3.16, "rms_fermi_velocity_1e5_m_per_s": 3.17, "resistivity_times_mean_free_path_1e-16_ohm_m2": 16.7, "lowest_plasma_frequency_eV": 2.57, "highest_plasma_frequency_eV": 3.57, "resistivity_times_mean_free_path_along_best_axis_1e-16_ohm_m2": 12.9, "resistivity_times_mean_free_path_along_worst_axis_1e-16_ohm_m2": 24.7}, "ground_state": {"method": "r²SCAN", "program": "dft", "energy_above_hull_meV_per_atom": 0, "magnetic_order": "none"}, "notes_on_the_results": {"notes": ["The plasma frequency is 3.57 eV along c, 3.25 along b and 2.57 along a, with a root mean square of 3.16. On their own k-mesh, these sums have 0.72 states per eV and atom at the Fermi level.", "The resistivity times λ is 12.9 × 10⁻¹⁶ Ω m² along c, 16.2 along b and 24.7 along a, with a harmonic mean of 16.7."]}, "run_times": {"this_property": ["r²SCAN single point with band energies, 10 runs (12 atoms, 192 k-points): from 12 s (bands at 69 k-points) to 44 s (bands at 1,357 k-points) on 16 vCPUs (AMD EPYC), summing to 3.9 min.", "BoltzTraP2, band interpolation and Boltzmann transport, 5 runs (12 atoms): from 3 s (8 bands, 69 irreducible k-points) to 49 s (8 bands, 2,715 irreducible k-points) on 4 vCPUs (AMD EPYC), summing to 65 s.", "Together these used 66 vCPU-minutes."]}}